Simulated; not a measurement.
{"formula": "BaCrSi4O10", "space_group": "P4/ncc", "property": "lattice thermal conductivity", "of": {"temperature_K": 300}, "method": {"name": "the phonons' Boltzmann equation by relaxation times, with three-phonon and isotope scattering but none by spins, and wave-like tunnelling between branches, on forces from r²SCAN+U", "program": "The DFT code and phono3py 4.13, with our own scripts for the force constants", "known_error": "In our tests near 300 K, some in PBEsol, crystals that were too anharmonic for this method or had imaginary modes came out at 0.3 to 4 times the measured value."}, "notes": ["The forces are those of the antiferromagnetic state that was calculated, at 0 K. Heat that the spins carry is left out, and so is their scattering of phonons. That scattering would lower the lattice's part, above all where the spins are disordered. In our test at 300 K, MnF₂, MnO and MnTe, and NiO and Fe₂O₃ with a U, came out at 0.7 to 1.4 times their measured conductivities, but Cr₂O₃ at 3.4 times.", "An element's sites are numbered in the order in which the structure lists them.", "Wavevectors q are in the reciprocal axes of the conventional cell.", "The remaining notes are on the crystal's structure and ground state.", "In our tests on oxides, the gap in r²SCAN with a U missed measured ones by 0.5 eV on average, and was about as often too wide as too narrow.", "r²SCAN+U can choose the wrong magnetic order, or give one to a crystal that really has none."], "caution": "Some of these results are doubtful; see the notes after them.", "structure": {"origin_choice": 2, "cell": {"a": 7.546, "c": 16.19}, "sites": [["Ba", "4b", 0.75, 0.25, 0], ["Cr", "4c", 0.25, 0.25, 0.0924], ["Si", "16g", 0.0174, 0.0664, 0.3456], ["O", "8f", 0.5285, 0.4715, 0.25], ["O", "16g", 0.0035, 0.2206, 0.8631], ["O", "16g", 0.0235, 0.1139, 0.0903]], "relaxed_in": "r²SCAN+U (U = 1 eV on Cr)", "starting_structure": "a measured one from the Crystallography Open Database"}, "values": {"conductivity_W_per_m_K": null}, "ground_state": {"method": "r²SCAN+U", "program": "dft", "energy_above_hull_meV_per_atom": 6, "magnetic_order": "antiferromagnetic", "kind_of_order_is_decided_in_this_method": false}, "notes_on_the_results": {"notes": ["The conductivity isn't settled, since the fitted force constants give imaginary phonons, among them one of 16i cm⁻¹ at q = (1/6, 1/6, 0) (in the Brillouin zone of P4/ncc), with 69% of its kinetic energy on O (35% on O3 and 24% on O1), 13% on Cr and 12% on Si, so the crystal may be unstable at 0 K in this method, though the error from the fit or the k-points can be as large in a soft mode.", "With the imaginary modes simply left out, phono3py gives 1.4 W/(m K) at 300 K, as a mean over directions, with principal values from 0.80 to 1.7. That is by relaxation times and tunnelling, and without four-phonon scattering. It may be far off, and counts as no value. In our test in DFT, five real crystals with modes of up to 110i cm⁻¹ came out at 0.3 to 1.9 times their measured conductivities.", "In its harmonic spectrum, by frozen waves, a mode at Γ or on the zone's boundary is too soft, beside the calculation's noise, to be sure of its frequency or that it's real.", "The remaining notes are on the crystal's structure and ground state.", "The magnetic order is undecided, since the lowest states are too close to rank with confidence.", "The gap depends on the order: in r²SCAN+U and on the same k-points, another state, with a net moment of 4.0 μB per formula unit, has a gap that is 0.21 eV narrower."]}, "run_times": {"this_property": ["Drawing of randomly displaced supercells: 4 s on 4 vCPUs (Intel Xeon).", "r²SCAN+U single point, 26 runs (spin-polarised): from 49 s (192 atoms, 2 k-points) to 5.4 min (320 atoms, 3 k-points) on 16 vCPUs (AMD EPYC), summing to 58 min.", "PBEsol+U single point, 3 runs (64 atoms, spin-polarised): from 33 s (18 k-points) to 76 s (75 k-points) on 16 vCPUs (AMD EPYC), summing to 2.6 min.", "PBEsol+U search for the lowest filling of the orbitals (64 atoms, 4 k-points, spin-polarised, light settings): 57 s on 4 vCPUs (AMD EPYC).", "PBEsol+U relaxation (64 atoms, 18 k-points, spin-polarised, 5 steps): 71 s on 16 vCPUs (AMD EPYC).", "PBEsol+U single point with band energies, 2 runs (64 atoms, 75 k-points, spin-polarised): 75 s (bands at 3 k-points) and 1.7 min (bands at 15 k-points) on 16 vCPUs (AMD EPYC).", "PBEsol+U DFPT permittivity and Born charges with their ground state (64 atoms, 18 k-points, spin-polarised): 11 min on 16 vCPUs (AMD EPYC).", "phono3py, harmonic phonons, after a fit of force constants to given forces (64 atoms, 75 q-points): 2.9 min on 16 vCPUs (AMD EPYC).", "phono3py, phonon Boltzmann transport by relaxation times with three-phonon scattering, after a fit of force constants to given forces (64 atoms, 75 q-points): 6.0 min on 16 vCPUs (AMD EPYC).", "Together these used 22 vCPU-hours."]}}